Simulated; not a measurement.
{"formula": "K2AgAs", "space_group": "Cmcm", "property": "Pockels effect", "method": {"name": "the symmetry of the structure as r²SCAN+rVV10 relaxed it, within 0.03 Å", "program": "dft", "known_error": "It is exact for that structure, but the relaxation can lose a weak distortion, and can't find one that the starting structure's symmetry forbids."}, "notes": ["The remaining notes are on the crystal's structure and ground state.", "The gap in r²SCAN+rVV10 is typically 20 to 30% too narrow, by our tests."], "structure": {"cell": {"a": 9.894, "b": 7.873, "c": 5.949}, "sites": [["K", "8g", 0.1713, 0.3577, 0.25], ["Ag", "4a", 0, 0, 0], ["As", "4c", 0, 0.7391, 0.25]], "relaxed_in": "r²SCAN+rVV10", "starting_structure": "a measured one from the Crystallography Open Database"}, "values": {"largest_r_pm_per_V": 0.0, "largest_n3r_pm_per_V": 0.0, "largest_n3r_over_the_permittivity_along_the_field_pm_per_V": 0.0}, "ground_state": {"method": "r²SCAN+rVV10", "program": "dft", "energy_above_hull_meV_per_atom": 0, "magnetic_order": "none"}, "notes_on_the_results": {"notes": ["It is zero, since the crystal has an inversion centre.", "The remaining notes are on the crystal's structure and ground state.", "The crystal's relaxation began in space group C222_1 with 8 atoms in the primitive cell, and ended within 0.03 Å of the higher symmetry of space group Cmcm."]}}